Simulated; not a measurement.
{"formula": "MgZn2", "space_group": "Fd-3m", "property": "plasma frequency and Fermi velocity", "method": {"name": "r²SCAN", "program": "The DFT code and BoltzTraP2 26.3.1", "known_error": "In our tests on 28 metals, its plasma frequencies missed the measured ones by 13% in the median and were mostly too high, most of all in the magnets Fe and FeSn, at 1.7 and 2.6 times the measured."}, "notes": ["BoltzTraP2 interpolated the bands from 84 irreducible k-points. The sums over the Fermi surface are at 300 K, without spin–orbit coupling. The plasma frequency is Drude's, unscreened. All electrons are taken to have one mean free path λ, which isn't calculated. Correlations that make electrons heavier are left out."], "caution": "The crystal's structure or ground state is in some doubt; see the notes after the results.", "values": {"plasma_frequency_eV": 6.31, "rms_fermi_velocity_1e5_m_per_s": 11.6, "resistivity_times_mean_free_path_1e-16_ohm_m2": 15.2}, "structure": {"origin_choice": 2, "cell": {"a": 7.282}, "sites": [["Mg", "8a", 0.125, 0.125, 0.125], ["Zn", "16d", 0.5, 0.5, 0.5]], "relaxed_in": "r²SCAN", "starting_structure": "a calculated one from the Materials Project"}, "ground_state": {"method": "r²SCAN", "program": "dft", "energy_above_hull_meV_per_atom": 10, "magnetic_order": "none"}, "notes_on_the_results": {"notes": ["On their own k-mesh, these sums have 0.18 states per eV and atom at the Fermi level.", "The remaining notes are on the crystal's structure and ground state.", "The crystal lies 10 meV per atom above another structure of this formula, one from the Materials Project in space group P6_3/mmc."]}, "run_times": {"this_property": ["r²SCAN single point with band energies, 3 runs (6 atoms, 8×8×8 k-mesh): from 7 s (bands at 35 k-points) to 15 s (bands at 320 k-points) on 4 vCPUs (AMD EPYC), summing to 30 s.", "BoltzTraP2, band interpolation and Boltzmann transport, 2 runs (6 atoms): 9 s (3 bands, 35 irreducible k-points) and 11 s (4 bands, 84 irreducible k-points) on 4 vCPUs (AMD EPYC).", "Together these used 3.3 vCPU-minutes."]}}